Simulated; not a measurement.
{"title": "PF₃ breaking the Si–O back bond of (*O)₃SiF, on amorphous SiO₂ with 4.1 OH per nm², at site 1", "sort": "cleavage of a back bond", "process": "chemical etching, by neutral molecules or atoms in a vacuum, with no ions, light or solvent", "equation": "(*O)₃SiF + PF₃(g) → (*O)₂SiF₂ + *OPF₂", "notation": "A star marks an atom that is bound to the rest of the solid, a dot a dangling bond, and (g) one molecule or atom in the gas.", "surface": "amorphous SiO₂ with 4.1 OH per nm². On the reacting Si atom, F took the place of OH. The values are those of this slab's site 1 alone, and a glass's other sites can differ widely, even with the same formula.", "molecules": ["PF₃, phosphorus trifluoride"], "series": [{"series": "A molecule breaks one of a surface atom's bonds (the proton's relay: none; the surface: amorphous SiO₂ with 4.1 OH per nm²; the site: 1; the bond: to *O (a back bond); the atom's end groups: F; the atom's bonds to the solid: 3)", "what_changes": "the etchant", "here": "PF₃"}, {"series": "A molecule breaks one of a surface atom's bonds (the etchant: PF₃; the proton's relay: none; the atom's end groups: F; the atom's bonds to the solid: 3; the kind of bond: one to the solid)", "what_changes": "the surface and its site", "here": "amorphous SiO₂ with 4.1 OH per nm²; site 1; (*O)₃SiF; bond to *O (a back bond)"}, {"series": "A molecule breaks one of a surface atom's bonds (the etchant: PF₃; the proton's relay: none; the surface: amorphous SiO₂ with 4.1 OH per nm²; the site: 1; the atom's end groups at first: F; the kind of bond: one to the solid; the earlier steps' gas: HF)", "what_changes": "the number of earlier steps on that atom", "here": "0, (*O)₃SiF, bond to *O (a back bond)"}], "method": {"slab": "The slab was cut from a glass that the learned potential PET-MAD-S 1.6 quenched from the melt, and that r²SCAN+rVV10 relaxed to zero stress. Its lower part is held, and the cut bonds there are capped with H or OH. That potential chose which silanols to condense, and annealed the top, and r²SCAN+rVV10 then chose among several forms. For this record DFT relaxed all but the 34 held atoms of the slab's 100 (Si₂₉H₁₁O₅₉F), in a periodic cell of 12.05 by 12.04 Å at 91° (1.45 nm²) that is 25 Å high. The cell's sides and the held atoms' places were set beforehand, with our DFT code, another plane-wave PAW code.", "dft": "Plane-wave PAW DFT in VASP 6.6.1, with a cutoff of 500 eV, the Γ point alone, Gaussian smearing of 0.01 eV and a dipole correction. Each gas is one molecule in a box, at the same cutoff. The PAW datasets are VASP's F_GW_new, H_GW, O_GW_new, P_h and Si, whose projectors are applied in real space on slabs. Structures were converged on r²SCAN+rVV10's own forces, to 0.03 eV/Å unless a doubt says otherwise, by our optimiser, in which a learned potential only chooses the next point. Each energy is then a single point from a fresh start, with its total moment held at a whole number. Where a closed shell on a slab had orbitals that polarise easily, or a narrow gap, a start with opposed moments was tried too, and a triplet if that won, if the gap was narrow or, in r²SCAN+rVV10, if one atom had filled and empty levels close together. A molecule with a small gap was tried at other total moments. Other methods began from r²SCAN+rVV10's moments, and on a slab kept an open shell's total. The lowest state is given, and that search can miss a lower one. The values in HSE06-D3(BJ), rev-vdW-DF2 and RPBE are such single points on r²SCAN+rVV10's structures, and not those methods' own minima or saddles. RPBE has no dispersion term, so can put a state that dispersion binds, as it does a large adsorbed molecule, far too high. Short launches in RPBE start each run, seed its spins, and print the charges of r²SCAN+rVV10's orbitals, which they then hold still. Their energies and forces, of which VASP can warn, aren't used. HSE06's exact exchange is on VASP's coarser grid (PRECFOCK = Fast), which by an estimate puts about 1% of such cases off by 0.02 to 0.05 eV, or over 10% of a small value.", "search": "Paths were searched with the potential PET-MAD (PET-MAD-S 1.6, learned from r²SCAN without spin), with D3(BJ) added. From 3 choices of reacting atoms it relaxed 230 poses with the bonds half made, tried to climb from 36 of them to saddles, and drove the bonds from 16 other starts, and found 18 paths, repeats included. 6 of the lowest paths were then tried in DFT. The record gives one that runs downhill from the gas if there is one, and otherwise the lowest, preferring those without side reactions. Each saddle has a negative curvature in DFT, and was followed down on both sides. A lower path, or another reaction altogether, may exist. Any barrier between the gas and the path's start wasn't searched for in DFT. Beside those counts, a second search from 40 new starts, with another learned potential, offered DFT no further path. The lowest product was also sought by a second search, from new starts.", "clusters": "A value “on a cluster” is the slab's in HSE06-D3(BJ), plus the named method's less HSE06-D3(BJ)'s on H5F4O3PSi2, which is cut from each structure around the reacting atoms, with H on its 5 cut bonds. A gas is its own cluster. Those runs are PySCF's, all-electron and scalar-relativistic (X2C), with density fitting and no counterpoise correction. The functionals are in x2c-TZVPPall with added diffuse functions, and the VV10 and rVV10 terms are evaluated on densities that were converged without them. CCSD(T) is on restricted Hartree–Fock orbitals in x2c-TZVPPall, with a frozen core, and without the empty natural orbitals that MP2 and HSE06 hardly fill. MP2 adds those orbitals and the step to x2c-QZVPPall with diffuse functions, without extrapolating. Whatever the cluster leaves out, such as most of a molecule's binding by dispersion, stays the hybrid's. As a test of the cut, the change from r²SCAN+rVV10 to HSE06-D3(BJ) in the barrier differs by 0.03 eV between cluster and slab, or 2% of that value. In six steps of deposition, ωB97M-V's values on a cluster lay a mean 0.07 eV (6%) from its values on the whole slab in our DFT code, mostly binding more, and 0.19 eV (25%) for one adsorption.", "zero_point_terms": "They are harmonic, from the vibrations of 10 atoms at and around the reacting bonds, with all the others held. DFT's are from central differences of 0.03 Å, which soften the turning of an X–H, so that a free H₂'s or HF's reads up to about 200i cm⁻¹. "}, "known_errors": ["Where 17 saddles from the same search were set against experiments, mostly for small molecules on silicon and metals, r²SCAN+rVV10's energy from the gas was off by 0.38 eV on average (70% of their mean size), and too low in 16. Against seven measured activation energies of eliminations from silanes, halodisilanes and germanes in the gas, r²SCAN+rVV10 with zero-point terms was off by 0.18 eV on average (8%), and missed our mark on the changes between like reactions (0.28 eV off, or about 100% of their mean size). On those molecules ωB97M-V (7%) and CCSD(T) (5%) met our marks. The highest step of one atom's removal didn't predict the measured activation energies of eight whole etches of Si and SiO₂, and missed our mark. Three of those, all by halogens or their atoms, had a stage for which no path to a stable product was found, and the other five were off by 0.8 eV on average (about 80%). These checks, and any counts of repeated searches, are from calculations in our DFT code, another code. The quickest 26 of 28 steps that were searched afresh in both codes had the same sort of outcome, though in one a search found only a part of the path. Their r²SCAN+rVV10 barriers and other energies differed by a mean 0.018 eV (under 2%), and by at most 0.05 eV but for two reaction energies (0.13 and 0.28 eV), whose searches probably found different products. The other 2 weren't compared.", "In a random 44 steps with a whole barrier, a harder search from another seed moved that by a mean 0.04 eV (3%), and lowered no highest saddle by over 0.05 eV, but in two it found only a barrier 0.3 or 0.5 eV (5 or 48%) higher. Of eight with a partial or stray path, it lowered one by 1.05 eV (75% of those barriers' mean). Of 11 with no barrier, it gave a saddle in one. ", "Energies are electronic ones, extrapolated to no smearing, with no zero-point, thermal or entropy terms and no spin–orbit coupling. They hold for this slab and coverage, and the slab's size wasn't varied for this case."], "doubts": ["This is one patch of 1.5 nm² of one glass, whose sites differ from each other and from other patches'. It has strained small rings, and hollows about 5 Å deep.", "Some of these results are doubtful; see the notes after them."], "reacting_bonds": {"mechanism_searched": "The reacting Si atom gains F, and the O atom from which it parts gains PF₂.", "site_and_mechanism": "directly", "bonds_to_form": ["Si74–F102", "O63–P101"], "bonds_to_break": ["F102–P101", "Si74–O63"]}, "outcome": "One saddle was found on the path.", "values": [{"quantity": "barrier", "definition": "The energy of the saddle less that of the adsorbed complex. The path itself starts 0.22 eV above the latter, and no barrier between those two was calculated.", "eV": {"r²SCAN+rVV10": 2.0, "CCSD(T) on a cluster": 2.31, "HSE06-D3(BJ)": 2.17, "rev-vdW-DF2": 1.86, "RPBE": 2.21, "ωB97M-V on a cluster": 2.11}, "agreement": "The slab's 3 methods with dispersion span 0.31 eV, or 15% of r²SCAN+rVV10's value.", "zero_point_term_to_add_eV": {"r²SCAN+rVV10": -0.01}}, {"quantity": "saddle's energy from the gas", "definition": "The energy of the saddle less that of the reactants apart. It's negative where the saddle lies below the gas's level.", "eV": {"r²SCAN+rVV10": 1.55, "CCSD(T) on a cluster": 1.88, "HSE06-D3(BJ)": 1.73, "rev-vdW-DF2": 1.49, "RPBE": 2.5, "ωB97M-V on a cluster": 1.67}, "agreement": "The slab's 3 methods with dispersion agree on the sign, and span 0.24 eV, or 15% of r²SCAN+rVV10's value. RPBE, without dispersion, has the same sign as r²SCAN+rVV10.", "zero_point_term_to_add_eV": {"r²SCAN+rVV10": 0.01}}, {"quantity": "reverse barrier", "definition": "The energy of the saddle less that of the path's end.", "eV": {"r²SCAN+rVV10": 2.84, "CCSD(T) on a cluster": 3.18, "HSE06-D3(BJ)": 3.03, "rev-vdW-DF2": 2.68, "RPBE": 3.2, "ωB97M-V on a cluster": 2.93}, "agreement": "The slab's 3 methods with dispersion span 0.35 eV, or 12% of r²SCAN+rVV10's value.", "zero_point_term_to_add_eV": {"r²SCAN+rVV10": -0.01}}, {"quantity": "largest rise", "definition": "Each method's own largest rise from one state to a later one, between the reactants and the products, among the states that it calculated. In r²SCAN+rVV10 it's from the adsorbed complex to the saddle.", "eV": {"r²SCAN+rVV10": 2.0, "CCSD(T) on a cluster": 2.31, "HSE06-D3(BJ)": 2.17, "rev-vdW-DF2": 1.86, "RPBE": 2.5, "ωB97M-V on a cluster": 2.11}, "agreement": "The slab's 3 methods with dispersion span 0.31 eV, or 15% of r²SCAN+rVV10's value.", "zero_point_term_to_add_eV": {"r²SCAN+rVV10": -0.01}}, {"quantity": "adsorption energy", "definition": "The energy of the adsorbed complex less that of the reactants apart. It's negative where the gas binds, before it reacts. Only places near the reacting sites were searched.", "eV": {"r²SCAN+rVV10": -0.44, "CCSD(T) on a cluster": -0.43, "HSE06-D3(BJ)": -0.44, "rev-vdW-DF2": -0.37, "RPBE": 0.28, "ωB97M-V on a cluster": -0.44}, "agreement": "The slab's 3 methods with dispersion agree on the sign, and span 0.07 eV, or 16% of r²SCAN+rVV10's value. RPBE, without dispersion, has the opposite sign to r²SCAN+rVV10.", "zero_point_term_to_add_eV": {"r²SCAN+rVV10": 0.02}}, {"quantity": "reaction energy", "definition": "The energy of the path's end less that of the reactants apart. It's negative where the step releases energy. The product is the minimum in which this path ends, and may not be the lowest.", "eV": {"r²SCAN+rVV10": -1.29, "CCSD(T) on a cluster": -1.3, "HSE06-D3(BJ)": -1.3, "rev-vdW-DF2": -1.18, "RPBE": -0.7, "ωB97M-V on a cluster": -1.26}, "agreement": "The slab's 3 methods with dispersion agree on the sign, and span 0.12 eV, or 9% of r²SCAN+rVV10's value. RPBE, without dispersion, has the same sign as r²SCAN+rVV10.", "zero_point_term_to_add_eV": {"r²SCAN+rVV10": 0.02}}], "rate_constants": {"about": "log₁₀ of rates in s⁻¹ over one saddle at one site, by harmonic transition-state theory. Each takes its method's energies, and r²SCAN+rVV10's quantum vibrations of the atoms that the zero-point terms cover, with those under 50 cm⁻¹ raised to that. The spread is that of the methods with dispersion. It isn't the whole error, since tunnelling, other paths, anharmonic motion and the other atoms' entropy are left out. None is given where a barrier is too low for the theory, or from a molecule that the method binds by under 3kT. They haven't been checked against measurements, and aren't rates of growth or etching.", "tables": [{"of": "From the gas over the saddle. It's for a free site and an ideal gas at 1 Torr, and holds while adsorbed molecules mostly desorb again. None is given where they would mostly fill the site.", "rates": [{"celsius": 25, "log10_per_second": {"r²SCAN+rVV10": -26.6, "CCSD(T) on a cluster": -32.2, "HSE06-D3(BJ)": -29.6, "rev-vdW-DF2": -25.5, "RPBE": -42.6, "ωB97M-V on a cluster": -28.6}, "spread_in_decades": 6.7}, {"celsius": 250, "log10_per_second": {"r²SCAN+rVV10": -15.0, "CCSD(T) on a cluster": -18.1, "HSE06-D3(BJ)": -16.7, "rev-vdW-DF2": -14.4, "RPBE": -24.1, "ωB97M-V on a cluster": -16.1}, "spread_in_decades": 3.7}, {"celsius": 600, "log10_per_second": {"r²SCAN+rVV10": -8.6, "CCSD(T) on a cluster": -10.5, "HSE06-D3(BJ)": -9.6, "rev-vdW-DF2": -8.2, "RPBE": -14.1, "ωB97M-V on a cluster": -9.3}, "spread_in_decades": 2.3}]}, {"of": "From the adsorbed complex over the saddle. The molecule can desorb instead, so this doesn't rank gases by how readily they react.", "rates": [{"celsius": 25, "log10_per_second": {"r²SCAN+rVV10": -22.6, "CCSD(T) on a cluster": -27.9, "HSE06-D3(BJ)": -25.5, "rev-vdW-DF2": -20.3, "RPBE": null, "ωB97M-V on a cluster": -24.6}, "spread_in_decades": 7.6}, {"celsius": 250, "log10_per_second": {"r²SCAN+rVV10": -8.3, "CCSD(T) on a cluster": -11.3, "HSE06-D3(BJ)": -9.9, "rev-vdW-DF2": -7.0, "RPBE": null, "ωB97M-V on a cluster": -9.4}, "spread_in_decades": 4.3}, {"celsius": 600, "log10_per_second": {"r²SCAN+rVV10": -0.6, "CCSD(T) on a cluster": -2.4, "HSE06-D3(BJ)": -1.6, "rev-vdW-DF2": 0.2, "RPBE": null, "ωB97M-V on a cluster": -1.3}, "spread_in_decades": 2.6}]}, {"of": "Backwards from the path's end over the saddle.", "rates": [{"celsius": 25, "log10_per_second": {"r²SCAN+rVV10": -36.6, "CCSD(T) on a cluster": -42.3, "HSE06-D3(BJ)": -39.8, "rev-vdW-DF2": -33.8, "RPBE": -42.6, "ωB97M-V on a cluster": -38.1}, "spread_in_decades": 8.5}, {"celsius": 250, "log10_per_second": {"r²SCAN+rVV10": -16.1, "CCSD(T) on a cluster": -19.3, "HSE06-D3(BJ)": -17.9, "rev-vdW-DF2": -14.5, "RPBE": -19.5, "ωB97M-V on a cluster": -17.0}, "spread_in_decades": 4.8}, {"celsius": 600, "log10_per_second": {"r²SCAN+rVV10": -5.2, "CCSD(T) on a cluster": -7.1, "HSE06-D3(BJ)": -6.3, "rev-vdW-DF2": -4.2, "RPBE": -7.2, "ωB97M-V on a cluster": -5.7}, "spread_in_decades": 2.9}]}]}, "notes": ["A separate search over sites and conformers found no product of this equation alone that lies more than 0.05 eV below this path's."], "states": {"about": "All of these are r²SCAN+rVV10's, unless a key names another method. An atom's number is its place in the cell, and a bonded neighbour is any atom within about 1.3 times the sum of the covalent radii, which at a saddle can be a mere contact. Energies count from the surface before the step, with any arriving gas far away. An imaginary wavenumber is from DFT's curvature along a direction that the optimiser's model gave, so its size is roughly a lower limit. A slab's gap and edges are those of the whole thin slab at its k-points, surface states and underside included, so they aren't the material's own. Where a molecule has no bound empty level, its LUMO is a state of its box. The dipole is the whole cell's, and is positive where its positive end is on top. Bader's charges are from VASP's smooth valence density, in basins that critic2 found, and in tests lay up to 0.23 e from those of our DFT code (about 6% of Si's, and 10% of H's). ", "in_order": [{"state": "the surface before the step", "is": "a minimum", "lengths_Å": {"Si74–O63": 1.63}, "bonded_neighbours_Å": {"O63": "Si74 1.63, Si48 1.63", "Si74": "F100 1.58, O77 1.60, O78 1.61, O63 1.63"}, "bader_charges_e": {"O63": -1.62, "Si74": 3.26}, "gap_eV": {"r²SCAN+rVV10": 6.22, "HSE06-D3(BJ)": 7.36}, "band_edges_from_the_vacuum_eV": {"r²SCAN+rVV10": {"highest_filled": -8.3, "lowest_empty": -2.08}, "HSE06-D3(BJ)": {"highest_filled": -9.26, "lowest_empty": -1.91}}, "dipole_e_Å": -0.64, "angles_deg": {"Si74–O63–Si48": 125}}, {"state": "the arriving gas", "is": "a molecule of PF₃", "lengths_Å": {"F102–P101": 1.57}, "bonded_neighbours_Å": {"P101": "F102 1.57, F103 1.57, F104 1.57", "F102": "P101 1.57"}, "bader_charges_e": {"P101": 2.4, "F102": -0.8}, "homo_lumo_gap_eV": {"r²SCAN+rVV10": 7.1, "HSE06-D3(BJ)": 8.04}}, {"state": "the adsorbed complex", "is": "a minimum off the path, the lowest that was found with the gas whole, which may lie at another site", "energy_eV": -0.44, "lengths_Å": {"F102–P101": 1.58, "F102–H97": 2.3, "P101–O56": 3.16}, "bonded_neighbours_Å": {"O56": "Si62 1.64, Si41 1.64", "H97": "O96 0.96", "P101": "F103 1.57, F104 1.58, F102 1.58", "F102": "P101 1.58"}, "bader_charges_e": {"O56": -1.62, "H97": 0.69, "P101": 2.4, "F102": -0.81, "sum over the atoms from the gas": -0.01}, "gap_eV": {"r²SCAN+rVV10": 6.09, "HSE06-D3(BJ)": 7.03}, "dipole_e_Å": -0.72}, {"state": "the path's start", "is": "a minimum", "energy_eV": -0.23, "lengths_Å": {"Si74–F102": 3.41, "O63–P101": 3.51, "F102–P101": 1.58, "Si74–O63": 1.64}}, {"state": "the saddle", "is": "a saddle", "energy_eV": 1.55, "lengths_Å": {"Si74–F102": 1.82, "O63–P101": 2.07, "F102–P101": 1.95, "Si74–O63": 1.77}, "angles_deg": {"P101–F102–Si74": 108, "O63–Si74–F102": 77, "F102–P101–O63": 67, "Si74–O63–P101": 104}, "bonded_neighbours_Å": {"O63": "Si48 1.68, Si74 1.77, P101 2.07", "Si74": "F100 1.60, F102 1.82, O77 1.62, O78 1.67, O63 1.77", "P101": "F104 1.57, F103 1.59, F102 1.95, O63 2.07", "F102": "Si74 1.82, P101 1.95"}, "bader_charges_e": {"O63": -1.54, "Si74": 3.28, "P101": 2.26, "F102": -0.79, "sum over the atoms from the gas": -0.12}, "gap_eV": {"r²SCAN+rVV10": 5.62, "HSE06-D3(BJ)": 6.79}, "dipole_e_Å": -0.47}, {"state": "the path's end", "is": "a minimum", "energy_eV": -1.29, "lengths_Å": {"Si74–F102": 1.58, "O63–P101": 1.61, "F102–P101": 3.87, "Si74–O63": 3.98}, "bonded_neighbours_Å": {"O63": "P101 1.61, Si48 1.63", "Si74": "F100 1.57, F102 1.58, O78 1.59, O77 1.61", "P101": "F103 1.58, F104 1.58, O63 1.61", "F102": "Si74 1.58"}, "bader_charges_e": {"O63": -1.57, "Si74": 3.27, "P101": 2.36, "F102": -0.84, "sum over the atoms from the gas": -0.08}, "gap_eV": {"r²SCAN+rVV10": 5.82, "HSE06-D3(BJ)": 6.7}, "dipole_e_Å": -0.8}]}, "structures": {"about": "Positions in Å of the reacting groups and the atoms that hold them, with the vacuum along +z. The minima and saddles are r²SCAN+rVV10's. The slab is periodic in its plane, so two bonded atoms may be printed a cell apart.", "the path's start": "Si48 7.59 2.43 12.04; O63 7.13 2.75 13.57; Si74 7.41 1.77 14.85; O77 6.25 0.66 14.91; O78 8.81 0.95 14.87; F100 7.30 2.58 16.19; P101 3.97 3.93 14.57; F102 4.94 3.91 15.82; F103 4.43 5.32 14.00; F104 2.69 4.44 15.36", "the saddle": "Si48 7.62 2.43 11.96; O63 6.99 2.73 13.49; Si74 7.30 1.87 15.00; O77 6.24 0.65 15.11; O78 8.61 0.96 14.50; F100 7.99 2.35 16.37; P101 5.19 3.70 13.81; F102 5.97 3.02 15.45; F103 5.68 4.57 12.57; F104 5.02 4.99 14.69", "the path's end": "Si48 7.54 2.55 11.95; O63 6.80 3.24 13.23; Si74 8.03 0.74 16.07; O77 6.87 0.41 15.00; O78 9.47 0.27 15.59; F100 7.70 0.07 17.45; P101 5.28 3.30 13.75; F102 8.02 2.30 16.30; F103 4.95 4.79 13.34; F104 5.63 3.60 15.27"}, "notes_on_the_results": {"doubts": ["The search met a form of the surface 0.25 eV below the one that it began from, and energies count from the lower. A state that doesn't share that form may be too high by about as much."]}, "run_times": ["search for the lowest product with the learned potential PET-MAD and D3(BJ) (104 atoms): 892 s on 16 vCPUs (AMD EPYC).", "search for the step's paths with the learned potential PET-MAD and D3(BJ) (104 atoms): 6,243 s on 16 vCPUs (AMD EPYC).", "starts for a second search with the learned potential PET-MAD and D3(BJ) (104 atoms): 650 s on 8 vCPUs (AMD EPYC).", "searches for saddles and their ends with a learned potential, and not DFT (104 atoms): 52 s on one shared H100.", "first guesses at the step's saddles with the learned potential PET-MAD and D3(BJ) (104 atoms): 277 s on 16 vCPUs (Intel Xeon).", "relaxations with a learned potential, and not DFT (104 atoms): 65 s on one shared H100.", "checks of the proposed structures with the learned potential PET-MAD and D3(BJ) (104 atoms): 46 s on 8 vCPUs (AMD EPYC).", "single points of a molecule or a capped cluster in HSE06-D3(BJ), ωB97M-V, r²SCAN+rVV10, in a triple-zeta basis, in PySCF, 5 runs (4 to 15 atoms): 40 to 147 s each on 8 vCPUs (AMD EPYC).", "CCSD(T) of a molecule or a capped cluster in a triple-zeta basis, with MP2 in a quadruple-zeta one, in PySCF, 2 runs (4 to 11 atoms): 28 to 150 s each on 8 vCPUs (AMD EPYC).", "CCSD(T) of a molecule or a capped cluster in a triple-zeta basis, with MP2 in a quadruple-zeta one, in PySCF, 3 runs (15 atoms): 981 to 1,264 s each on 16 vCPUs (AMD EPYC, Intel Xeon)."]}